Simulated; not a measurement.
{"fragment": "BHN(C(CH3)(NCH(CH3)2))(CH(CH3)2)", "formula": "BC8H18N2", "face": "Cu(111)", "about": "Part of a network of reactions for the thermal atomic layer deposition of Cu on itself. The slab was cut from the crystal at rev-vdW-DF2's lattice (a = 3.608 Å), and is 6.2 Å thick, with its lowest 50% of atoms held. In rev-vdW-DF2's tests of this slab with Cl, CO and an adatom, a finer k-mesh than the energies' moved an energy of adsorption by up to 0.02 eV (1.4%), a wider cell (where the site was the same) by 0.03 eV (2.2%), and more held layers by 0.04 eV (3.0%), where the percentages are of those energies' mean size.", "method": "Plane-wave PAW DFT. rev-vdW-DF2 made the structures and vibrations, from starts that learned potentials proposed, and r²SCAN+rVV10, optB88-vdW and RPBE are single points on those structures. optB88-vdW is close kin to rev-vdW-DF2, so their agreement shows little, and RPBE has no dispersion, so it binds large fragments too weakly. A star marks what is adsorbed. Each fragment is alone in its cell on a clean face, where a film that grows is crowded and rough. Energies are electronic, with no zero-point energy unless they say so. The slab is Cu100, with its lowest 50 atoms held, in a cell of 1.41 nm² by 25 Å, with a dipole correction. Its k-mesh is 2×2 shifted for structures and 3×3 shifted for energies, which are extrapolated from a Gaussian smearing of 0.2 eV. Each energy had a search for lower electronic states. rev-vdW-DF2's also tested for a magnet, and the other methods have spin only where it found one. Free molecules and solids were relaxed in rev-vdW-DF2 too, in cells and meshes of their own, and each method has one cutoff for them and the slab. Atoms count as bonded within 1.22 times the sum of their covalent radii plus 0.1 Å, and hollows of different stacking aren't told apart. Wavenumbers are with the slab held still, so by the reduced mass the stretch of a bond to one of its atoms is too low, by up to about half where that atom is much the lighter.", "search": "The learned potential PET-MAD relaxed 112 starts, which were made by docking it at random sites. It then tried 96 changes to the lowest. Another learned potential relaxed 144 more starts. DFT relaxed 4 of the proposed structures.", "known_errors": ["Against 9 binding energies of H, O and small molecules on Ru, Rh and Ir, derived from measurements, the mean absolute error was 0.33 eV (29% of the mean size) in rev-vdW-DF2, 0.49 (43%) in r²SCAN+rVV10, 0.33 (29%) in optB88-vdW and 0.29 (25%) in RPBE. In rev-vdW-DF2, all of them were too strong. RPBE's error is mostly that of NH₃ and two alkanes, which it binds too weakly or not at all. In rev-vdW-DF2, 7 differences between them of over 0.2 eV (0.61 on average) were 25% off, and 100% had the right sign. So rev-vdW-DF2 missed our pass mark (0.2 eV and 25%, with differences under 50% off and 85% right in sign). Trends between faces are barely tested. No measured case had a halogen, a precursor or a large ligand, or was on Mo or a compound.", "A random 75 early fragments were searched again, about three times as hard and from another seed. In rev-vdW-DF2 that found a state over 0.1 eV lower (3% of a mean formation energy) in 6 of them, by at most 0.8 eV. The larger ones among them had had about 50 to 65 starts on PET-MAD, where later ones have 112."], "first_starts_that_became_something_else_on_PET-MAD": {"[CH3][CH]([CH3])[N]1[BH]2[N]([CH]([CH3])[CH3])[C]21[CH3]*": 8, "cyclo[BHC(CH3)(NCH(CH3)2)N(CH(CH3)2)]*": 6, "BH2N(C(CH3)(NC(CH3)2))(CH(CH3)2)*": 1}, "formation_energy_eV": {"reaction": "BH3(g) + 2 NH3(g) + 8 CH4(g) → BHN(C(CH3)(NCH(CH3)2))(CH(CH3)2)* + 11.5 H2(g)", "rev-vdW-DF2": 4.68, "r²SCAN+rVV10": 5.2, "optB88-vdW": 4.58, "RPBE": 8.23, "range": "3.65 eV, 64% of their mean size (0.62 eV without RPBE)", "signs": "agree"}, "in_rev-vdW-DF2": {"bonded": "B to 3 Cu; H to 1 Cu; N to 1 Cu", "bonds_to_the_slab_Å": {"B1–Cu(s)": [2.08, 2.12, 2.15], "H2–Cu(s)": [1.69], "N9–Cu(s)": [2.07]}, "own_bonds_Å": {"B1–H2": 1.28, "B1–N3": 1.46, "N3–C4": 1.4, "C4–C5": 1.51, "C4–N9": 1.31, "N9–C10": 1.49, "C10–C12": 1.53, "C10–C16": 1.53, "N3–C20": 1.51, "C20–C22": 1.53, "C20–C26": 1.53}, "bader_charge_e": -0.14, "bader_charges_e": {"B1": 1.05, "N3": -1.36, "C4": 1.0, "C5": 0.02, "N9": -1.1, "C10": 0.31, "C12": 0.02, "C16": 0.02, "C20": 0.32, "C22": 0.01, "C26": 0.02}, "work_function_eV": {"clean": 5.04, "with_it": 3.71}, "d_band_centre_of_the_bonded_atoms_when_clean_eV": -2.45, "largest_move_of_a_slab_atom_Å": 0.3, "wavenumbers_cm-1": "35 41 55 69 84 105 134 137 145 173 184 207 219 237 245 269 311 325 328 385 411 418 466 479 486 544 576 582 663 757 764 863 898 898 904 925 933 982 1006 1016 1055 1107 1115 1118 1139 1152 1167 1265 1277 1300 1317 1345 1351 1354 1369 1370 1373 1419 1423 1425 1432 1435 1439 1447 1450 1455 1459 1466 1543 1942 2692 2932 2934 2937 2944 2958 2995 2996 2997 3008 3009 3012 3013 3018 3022 3047 3144", "poses_and_their_eV_above_it_on_the_structures_mesh": [["B to 3 Cu; H to 1 Cu; N to 1 Cu", 0.0], ["B to 3 Cu; H to 1 Cu; N to 1 Cu", 0.02]], "structure_Å": "B1 0.00 0.00 1.52; H2 1.08 0.65 1.71; N3 -0.61 -0.07 2.84; C4 -1.63 -0.94 3.23; C5 -1.82 -1.11 4.72; H6 -2.38 -0.26 5.15; H7 -2.39 -2.01 4.94; H8 -0.86 -1.18 5.24; N9 -2.36 -1.58 2.36; C10 -3.40 -2.56 2.79; H11 -3.85 -2.88 1.82; C12 -4.59 -1.94 3.53; H13 -5.43 -2.65 3.50; H14 -4.91 -1.02 3.02; H15 -4.39 -1.70 4.58; C16 -2.86 -3.86 3.39; H17 -1.99 -4.21 2.80; H18 -2.55 -3.79 4.44; H19 -3.64 -4.63 3.32; C20 -0.04 0.86 3.88; H21 -0.71 0.81 4.75; C22 -0.09 2.32 3.43; H23 0.64 2.54 2.63; H24 0.15 2.97 4.28; H25 -1.09 2.59 3.06; C26 1.35 0.42 4.33; H27 1.69 1.06 5.16; H28 1.35 -0.62 4.68; H29 2.08 0.51 3.51; Cu(s) 0.08 -1.46 0.03; Cu(s) -1.22 0.80 -0.02; Cu(s) 1.36 0.78 0.04; Cu(s) -2.42 -1.41 0.30"}, "run_times": ["a search for a fragment's poses with the learned potential PET-MAD (129 atoms): 1,863 s on 16 vCPUs (Intel Xeon).", "relaxations with a learned potential, and not DFT (129 atoms): 44 s on one shared H100.", "rev-vdW-DF2 relaxation of a slab, 5 runs (100 to 129 atoms): 52 to 2,058 s each on 16 vCPUs (AMD EPYC, Intel Xeon).", "rev-vdW-DF2 single point on a slab, with a search for lower electronic states, 3 runs (100 to 129 atoms): 39 to 812 s each on 16 vCPUs (AMD EPYC, Intel Xeon).", "r²SCAN+rVV10 single point on a slab, with a search for lower electronic states, 2 runs (100 to 129 atoms): 264 to 361 s each on 16 vCPUs (AMD EPYC).", "optB88-vdW single point on a slab, with a search for lower electronic states, 2 runs (100 to 129 atoms): 194 to 364 s each on 16 vCPUs (Intel Xeon).", "RPBE single point on a slab, with a search for lower electronic states, 2 runs (100 to 129 atoms): 87 to 118 s each on 16 vCPUs (AMD EPYC, Intel Xeon).", "rev-vdW-DF2 force constants of an adsorbate by finite differences in the DFT code, 5 runs (129 atoms): 1,020 to 3,241 s each on 16 vCPUs (AMD EPYC, Intel Xeon)."]}